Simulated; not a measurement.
{"formula": "Sc6PuO12", "space_group": "R-3", "property": "magnetic ground state among collinear orders", "method": {"name": "r²SCAN+U (U = 1 eV on Pu)", "program": "dft", "known_error": "Our tests don't give its error for the magnetic order of a compound of Np or Pu, and it can choose the wrong order, or give one to a crystal that really has none."}, "notes": ["The moments are spins alone, and a site's is that within a sphere whose radius is about 0.4 of its atom's shortest bond.", "A label such as O1 counts that element's sites, in the structure's order.", "The values with spin–orbit coupling rest on a further run, with no atom moved and the spins started along c. All the others leave it out. A small change in an actinide's spin doesn't show that the coupling matters little.", "The moments on plutonium are the spins alone, without the orbital moment, which opposes the spin and is usually as large or larger. The real moments on plutonium, and their order, may be quite different, or they may vanish."], "caution": "Some of these results are doubtful; see the notes after them.", "values": {"magnetic_order": "ferromagnetic", "kind_of_order_is_decided_in_this_method": false, "net_moment_μB_per_formula_unit": 2.0, "magnetisation_T": 0.1, "site_moments_μB": {"Pu": 2.08, "O1": [-0.03, -0.1]}, "with_spin_orbit": {"sizes_of_spin_moments_μB": {"Pu": 1.9}, "net_spin_moment_μB_per_formula_unit": 1.88}, "without_it_on_the_same_k_points": {"sizes_of_spin_moments_μB": {"Pu": 2.08}, "net_spin_moment_μB_per_formula_unit": 2.0}, "list_of_orders": [{"order": "parallel spins", "energy_meV_per_magnetic_atom": 0}, {"order": "spins opposed in none of the Pu–Pu pairs at 6.14 Å and all at 6.22 Å", "energy_meV_per_magnetic_atom": 0.1}, {"order": "spins opposed in half of the Pu–Pu pairs at 6.14 Å and none at 6.22 Å", "energy_meV_per_magnetic_atom": 0.2}, {"order": "spins opposed in half of the Pu–Pu pairs at 6.14 Å and all at 6.22 Å", "energy_meV_per_magnetic_atom": 0.2}, {"order": "spins opposed in all of the Pu–Pu pairs at 6.14 Å and all at 6.22 Å", "energy_meV_per_magnetic_atom": 0.5}]}, "structure": {"cell": {"a": 9.396, "c": 8.796}, "sites": [["Sc", "18f", 0.0295, 0.2459, 0.6368], ["Pu", "3a", 0, 0, 0], ["O", "18f", 0.0232, 0.197, 0.8788], ["O", "18f", 0.0234, 0.2143, 0.3929]], "relaxed_in": "r²SCAN+U (U = 1 eV on Pu)", "starting_structure": "a calculated one from the Alexandria database"}, "ground_state": {"method": "r²SCAN+U", "program": "dft", "energy_above_hull_meV_per_atom": 38}, "notes_on_the_results": {"notes": ["By their coarse meshes of k-points, the list's energies can be several meV off.", "The lowest orders that were compared lie within 1 meV per magnetic atom of each other, so in this method the crystal would order only below about 10 K, if at all, unless other pairs of spins couple more strongly.", "The magnetic order is undecided, since the lowest states are too close to rank with confidence. One of them has opposed spins and no net moment, and the values are for another.", "This is the lowest state found from nine collinear starts. The list's distances and energies, per Pu, are from rougher runs with fewer k-points, on the structure relaxed from parallel spins. With the full k-points, and relaxed only where that promised a gain, the best other state lies 0.2 meV per Pu higher. The gap depends on the order: in r²SCAN+U and on the same k-points, another state, with opposed spins and no net moment, has a gap that is 0.05 eV wider. The list leaves out further states, from +0.7 up.", "An order of the f orbitals strains the crystal by up to 1.0% and shifts atoms by up to 0.04 Å, which is averaged out in the structure that is given. Before that averaging, Pu has 6 O (2 at 2.02, 2 at 2.03 and 2 at 2.10 Å).", "The electrons with a U may settle in several states, and this is the lowest that a search found in this cell. The orbitals with a U have less symmetry than the starting structure, and the atoms were free to follow. A run that starts from free atoms' orbitals, with high parallel spins, ends instead in a metal. That lies 20 meV per atom above the lowest state that a search of the orbitals finds, with both on a starting guess that a learned potential had relaxed and DFT hadn't."]}}